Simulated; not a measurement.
{"formula": "Na4PdU3N8", "space_group": "C2/m", "property": "refractive index and optical absorption", "method": {"name": "r²SCAN by independent particles, moved to HSE06's gap, without excitons, local fields, phonons or spin–orbit coupling", "program": "dft", "known_error": "In our tests on 54 crystals with direct gaps over 1.2 eV, it missed the refractive index measured below the gap by 3% on average, while Abbe numbers were about a quarter too high, and absorption near the edge was often only half the measured."}, "notes": ["The onsets share the error of HSE06's gap. In our three tests on gaps that end in an empty f level, HSE06 without spin–orbit coupling lay 0 to 1.1 eV above the measured optical gap.", "Coordinates of k are in the reciprocal axes of the conventional cell.", "The remaining notes are on the crystal's structure and ground state.", "One of its competing phases is an azide, and r²SCAN makes azides too stable beside N₂. So an azide can seem stable though the real one would release energy by giving off N₂.", "In our tests against measurement, r²SCAN bound U₂N₃ too strongly, by 0.12 to 0.15 eV per atom, though it had UN's formation energy right.", "With spin–orbit coupling a gap in r²SCAN is usually too narrow, so it needn't be nearer the real one than the gap without."], "caution": "Some of these results are doubtful; see the notes after them.", "values": {"refractive_index_at_long_wavelengths": 2.68, "electronic_permittivity": 7.19, "refractive_index_at_589_nm": 3.2, "refractive_index_at_589_nm_by_polarisation": {"perpendicular to the ab plane": 2.32, "along b": 3.45, "along a": 3.66}, "birefringence_at_long_wavelengths": 0.83, "birefringence_at_589_nm": 1.34, "abbe_number": null, "onset_of_direct_absorption_at_1_per_μm_eV": 2.09, "onset_above_band_gap_eV": 0.05, "onset_of_direct_absorption_at_10_per_μm_eV": 2.58, "direct_absorption_at_589_nm_per_μm": 2.1, "efficiency_of_an_ideal_solar_cell_0.5_μm_thick_by_direct_absorption_percent": 19.9}, "structure": {"cell": {"a": 12.425, "b": 6.549, "c": 6.656, "beta": 122.55}, "sites": [["Na", "2a", 0, 0, 0], ["Na", "2b", 0, 0.5, 0], ["Na", "4e", 0.25, 0.25, 0], ["Pd", "2c", 0, 0, 0.5], ["U", "2d", 0, 0.5, 0.5], ["U", "4f", 0.25, 0.25, 0.5], ["N", "4i", 0.2707, 0, 0.3056], ["N", "4i", 0.2772, 0, 0.7172], ["N", "8j", 0.0316, 0.256, 0.3282]], "relaxed_in": "r²SCAN", "starting_structure": "a calculated one from the Alexandria database"}, "ground_state": {"method": "r²SCAN", "program": "dft", "energy_above_hull_meV_per_atom": 68, "magnetic_order": "none"}, "notes_on_the_results": {"notes": ["Every transition is moved up by 1.28 eV, which makes the least direct gap 2.09 eV, as in HSE06. The band gap in HSE06 is 2.04 eV, and without phonons nothing is absorbed between the two. The calculated cell is nearly 2 copies of a smaller one, whose bands it folds together, so the least direct gap here may be an indirect gap of that smaller cell.", "The transition across r²SCAN's least direct gap, at a point near k = (0, 0.22, 0.5) in this cell's folded zone, is weak: its Kane energy 2|p|²/m is 0.03 eV, as a mean over polarisations. No transition at that point up to 3.0 eV higher has a mean Kane energy of 1 eV.", "Some polarisation reaches 1 per μm at 2.09 eV, and at 2.58 eV all of them do, a spread of 0.49 eV. The first polarisation lies at 6° from a and the last nearly perpendicular to the ab plane, 79° apart.", "Up to 9 eV, the mean ε₂, smoothed by 0.1 eV, has peaks of 6.6 at 3.5 eV, 7.0 at 5.2 eV and 7.2 at 6.5 eV.", "Light of 589 nm lies above the direct gap, so the index there is the real part of a complex one, which we haven't tested and which can change fast with the wavelength. The mean index rises by 0.3886 from 656 to 486 nm, for an Abbe number of 5.7, which doesn't count, since the crystal absorbs at or near those wavelengths.", "Sunlight (AM1.5G) offers 13.8 mA/cm² above the band gap of 2.04 eV, of which a film 500 nm thick on a mirror, with no reflection at its front, absorbs 12.5 by direct transitions. With only the radiative loss of a perfect absorber with that gap, a film's efficiency would be 19.9%. That is as uncertain as the absorption near the edge.", "The shift exceeds the gap that it corrects, so the strength of the absorption near the edge is uncertain. With an empty 5f shell, the real absorption can begin far under HSE06's gap. UO₃'s begins about 1 eV under it (Wei et al., Chem. Sci. 16, 6744, 2025), and uranyl salts absorb from 2.5 eV (Skrodzki et al., Sci. Rep. 8, 11629, 2018), though our HSE06 gives UO₂F₂ a gap of 5.0 eV. If p, d or f levels of uranium form a band edge, spin–orbit coupling mixes them, which can brighten a weak or forbidden transition, though not one that parity forbids, and can shrink the spread between polarisations. r²SCAN misplaces the f levels of uranium, so the transitions from or to them are unreliable.", "Spin–orbit coupling, which is left out, narrows the band gap by 0.21 eV, and may move the onsets by as much. The absorption at 589 nm could then be much stronger.", "The remaining notes are on the crystal's structure and ground state.", "At its size, the gap in r²SCAN is typically 20 to 40% too narrow, by our tests, and can be under half the real one."]}, "run_times": {"this_property": ["HSE06 single point with band energies (16 atoms, 4×4×4 k-mesh, bands at 2 k-points): 2.3 min on 16 vCPUs (Intel Xeon).", "r²SCAN single point with independent-particle optics (16 atoms, 144 k-points, 36-point k-mesh for the optics, 158 bands, k·p interpolation between the k-points): 1.9 min on 4 vCPUs (Intel Xeon).", "r²SCAN single point with independent-particle optics (16 atoms, 144 k-points, 1 k-point for the optics, 63 empty bands): 66 s on 4 vCPUs (Intel Xeon).", "Together these used 48 vCPU-minutes."]}}